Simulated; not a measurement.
{"formula": "ScCrC2", "space_group": "P6_3/mmc", "property": "electric field gradients and quadrupole couplings", "method": {"name": "r²SCAN", "program": "dft", "known_error": "In our tests on 74 crystals, none a known magnet or with a U, 83 quadrupole couplings lay typically 10% from the measured ones, but small ones can be far off, and in four salts with nearly degenerate d orbitals Fe's Mössbauer splittings were mostly 1.6 to 3 times too large."}, "notes": ["The gradients are for atoms at rest. Vzz is the tensor's principal value of largest size. A coupling is the size of eQVzz/h, for the isotope's tabulated quadrupole moment Q (Stone, IAEA, INDC(NDS)-0833, 2021).", "The gradients are those of the magnetic state, whose order, uneven filling of the orbitals or slight distortion can give a site a gradient or an asymmetry that the structure's symmetry forbids. Where it makes a site's atoms differ, the largest is given. An NQR line leaves out the hyperfine field of that order, which would split it.", "The remaining notes are on the crystal's structure and ground state.", "r²SCAN puts the magnetic metals Cr, Fe and Co too low in energy beside many of their compounds, so one that has been made can seem unstable, most of all where that element is among its competing phases.", "r²SCAN can give a metal moments that are too large, or that the real one lacks, and can choose the wrong order."], "caution": "Some of these results are doubtful; see the notes after them.", "structure": {"cell": {"a": 3.266, "c": 9.007}, "sites": [["Sc", "2a", 0, 0, 0], ["Cr", "2c", "1/3", "2/3", 0.25], ["C", "4f", "1/3", "2/3", 0.6651]], "relaxed_in": "r²SCAN", "starting_structure": "a calculated one from the Materials Project"}, "values": {"sites": {"Sc": {"Vzz_1e21_V_per_m2": -0.5, "asymmetry": 0.04, "Vzz_axis": "along c", "isotope": "45Sc", "quadrupole_coupling_size_MHz": 2.65, "highest_NQR_line_MHz": 0.568}, "Cr": {"Vzz_1e21_V_per_m2": -5.58, "asymmetry": 0.24, "isotope": "53Cr", "quadrupole_coupling_size_MHz": 20.2, "highest_NQR_line_MHz": 10.2}, "C": {"Vzz_1e21_V_per_m2": 0.81, "asymmetry": 0.07}}}, "ground_state": {"method": "r²SCAN", "program": "dft", "energy_above_hull_meV_per_atom": 1, "magnetic_order": "antiferromagnetic"}, "notes_on_the_results": {"notes": ["Among the atoms of Sc, Vzz lies along 2 different directions.", "At Cr and C, a coarser mesh of k-points may change the gradient by up to a quarter, or by 0.04 × 10²¹ V/m² where it is small.", "The remaining notes are on the crystal's structure and ground state.", "The crystal's relaxation began in space group Pmmn with 16 atoms in the primitive cell, and ended within 0.03 Å of the higher symmetry of space group P6_3/mmc."]}, "run_times": {"this_property": ["r²SCAN single point with electric field gradients, 2 runs (32 atoms, spin-polarised): 38 s (180 k-points) and 67 s (320 k-points) on 16 vCPUs (AMD EPYC)."]}}